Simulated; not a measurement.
{"material": "amorphous SiO₂/largely crystalline HfO₂ with an oxide layer of 50% In and 50% Nb", "family": "dipole layers between amorphous silica and largely crystalline hafnia", "design": {"dopant": "Nb", "codopant": "In", "share": 50}, "added_cations_1e14_per_cm2": {"In": 3.63, "Nb": 3.63}, "method": "Learned potentials made this structure. NEP89 quenched the two films, and PET-MAD relaxed them, and then, with every mass set to 25 u, melted the middle of the stack at 5000 K, held it at 3200 K for 4.5 ps, cooled it to 1400 K in 9 ps and then to 100 K, and relaxed it. r²SCAN at 500 eV (PAW, Γ point, dipole correction) then relaxed it for up to 12 steps, towards 0.12 eV/Å. Atoms tagged 0 stayed where the potentials put them, and those tagged 2 moved as one body. The undoped stacks' and crystalline oxides' values were calculated beforehand in the DFT code, with the same PAW files. A threshold shift is the vacuum step of a blank, which is the same stack with a layer of HfO₂, less this stack's.", "check_against_measurements": "This method missed its check: for six elements, differences between mean shifts were 0.32 V off, where 0.25 was allowed and predicting no change gives 0.44. That supports a large change's direction, and not its size. The other quantities are unchecked. No measured shift was compared for In. No measured shift was compared for Nb.", "limits": "There is no silicon channel, gate metal or fixed charge, and the layer was put at the interface by hand. The potentials have no explicit long-range electrostatics. PET-MAD's energies favour large dipoles more than r²SCAN's do, so it probably exaggerates differences between layers. The slab's free faces can set its gap. The melt's height is fixed by an assumed volume for each oxide, which the added thickness mostly repeats.", "note": "This is one small glass. Its step scatters from glass to glass by 0.6 to 1.2 V, depending on the layer, so only the mean of many is a prediction. A state's shares are as the DFT code divides it among the atoms, and another division would give other shares.", "zero_of_the_shifts": "The blank only adds HfO₂ to HfO₂, which should shift nothing, yet its vacuum step lies 0.26 ± 0.05 V from that of the stack with no layer, for an unknown cause. So the zero of these shifts is unsure by about that much, and those from the blank were mostly more negative than the measured ones. This layer's mean shift is negative from the blank and positive from the stack with no layer, so the calculation doesn't show which way it moves a threshold.", "threshold_shift_of_all_cells_V": {"mean": -0.036, "standard_error": 0.068, "cells": 126, "mean_from_the_stack_with_no_layer": 0.229}, "r2SCAN": {"vacuum_step_hafnia_less_silica_eV": -1.599, "slab_gap_eV": 3.612, "highest_filled_state_shares": {"O": 0.95, "Si": 0.0, "Hf": 0.04, "Nb": 0.0, "In": 0.01}, "lowest_empty_state_shares": {"O": 0.4, "Si": 0.01, "Hf": 0.04, "Nb": 0.31, "In": 0.24}, "threshold_shift_V": 0.803, "largest_force_left_eV_per_angstrom": 0.079, "dopants": {"In": {"effective_coordination_number": 5.34, "oxygen_bond_angstrom": 2.156, "share_of_its_oxygens_on_Si": 0.05, "share_of_its_oxygens_on_Hf": 0.76}, "Nb": {"effective_coordination_number": 4.4, "oxygen_bond_angstrom": 1.911, "share_of_its_oxygens_on_Si": 0.15, "share_of_its_oxygens_on_Hf": 0.6}}, "Si_O_Si_bridges": 46, "oxygens_on_one_Si": 4, "O_O_bonds": 0}, "structure_from_the_learned_potentials": {"cell_angstrom": [10.5, 10.5, 29.0], "elements": "O Si O O Si O O O Si O O O Si Si O O Si O O Si Si Si O O O O O O O Si Si O O Si O Si Si O Si O O O O O O O Si O O Si O Si O Si O Si O O O Si O O O Si O O Si Si O O O O O O Hf O O Hf O Hf O Hf O O Hf O O O O O O Hf O O Hf Hf O O Hf O Hf O O O O O O Hf Hf Hf O Hf O Hf Hf O Hf O O O O Hf O O O Hf Hf O O Hf O O O Hf O O Hf O O O Hf O O O Nb O In O O In Nb O In O O Nb In O O O O O O O O O Nb O", "tags": "111010011110011110000000011011011100110100001000111110100110100100001011222122221211212122112121111122112111112221121122112212211222121112221221111111111111111111111111", "positions_angstrom": [[0.675, 8.957, 11.995], [9.959, 9.984, 11.804], [5.997, 6.196, 8.94], [5.727, 4.44, 7.179], [3.836, 8.137, 11.638], [9.86, 3.636, 5.779], [4.069, 10.345, 7.518], [8.015, 7.918, 10.35], [1.056, 1.952, 12.898], [6.834, 3.815, 9.52], [1.854, 2.693, 17.822], [3.89, 1.062, 5.175], [5.192, 7.603, 5.963], [6.161, 0.806, 10.75], [1.016, 4.572, 9.765], [3.179, 5.805, 8.984], [1.563, 5.963, 9.129], [2.062, 2.992, 5.528], [9.553, 6.292, 5.937], [6.739, 4.906, 8.336], [4.602, 10.347, 5.972], [10.162, 10.208, 6.405], [0.714, 2.523, 7.715], [4.682, 3.587, 5.091], [3.867, 2.398, 7.434], [8.632, 9.434, 12.565], [2.437, 1.422, 12.304], [0.279, 1.008, 5.608], [8.804, 2.158, 8.773], [8.696, 8.826, 9.208], [3.622, 2.554, 5.814], [2.594, 7.195, 12.09], [4.913, 1.28, 11.66], [7.501, 8.608, 11.708], [6.201, 0.14, 6.14], [4.479, 6.776, 8.807], [1.027, 7.391, 11.725], [0.483, 1.985, 10.152], [4.22, 1.172, 8.46], [3.159, 1.148, 9.698], [7.399, 4.626, 5.203], [4.439, 8.884, 5.265], [8.222, 4.952, 7.65], [5.248, 6.187, 5.169], [5.683, 1.059, 9.19], [1.017, 6.368, 7.645], [5.783, 4.693, 5.586], [9.318, 7.638, 8.273], [1.012, 7.133, 10.108], [0.252, 3.533, 10.721], [3.351, 9.656, 11.42], [3.431, 0.744, 11.268], [6.455, 9.766, 11.198], [8.778, 4.847, 6.104], [7.152, 7.339, 12.636], [7.301, 9.563, 6.643], [8.658, 9.953, 5.864], [0.765, 3.416, 12.24], [6.984, 2.734, 20.124], [10.303, 7.266, 7.029], [7.457, 1.738, 11.003], [10.142, 0.188, 7.959], [4.367, 7.405, 7.334], [8.05, 2.884, 10.014], [7.586, 9.566, 8.245], [0.325, 8.695, 6.375], [10.347, 1.604, 8.727], [0.586, 2.57, 6.1], [9.155, 3.803, 10.762], [6.732, 8.081, 6.24], [9.531, 9.924, 10.19], [4.411, 7.714, 10.159], [8.708, 9.402, 21.894], [5.208, 6.679, 22.094], [1.709, 8.153, 23.479], [1.658, 5.435, 18.26], [3.45, 1.757, 23.903], [10.455, 0.317, 22.373], [5.201, 4.15, 21.897], [10.455, 5.566, 22.38], [8.696, 4.701, 14.97], [5.21, 8.152, 23.484], [3.48, 5.268, 20.309], [8.636, 2.192, 18.331], [6.956, 0.315, 22.381], [8.035, 10.072, 18.015], [6.954, 1.755, 23.908], [5.368, 2.502, 18.303], [10.458, 9.448, 23.847], [1.706, 6.678, 22.092], [9.05, 4.935, 18.196], [8.796, 3.693, 19.851], [1.705, 1.429, 22.087], [0.133, 2.753, 19.784], [8.702, 2.902, 23.484], [1.666, 9.228, 19.759], [1.127, 8.069, 18.047], [1.864, 0.037, 18.096], [6.911, 1.2, 18.688], [5.177, 10.268, 18.178], [1.702, 2.901, 23.481], [6.961, 9.448, 23.857], [3.421, 2.756, 20.011], [3.329, 8.002, 19.731], [3.458, 7.009, 23.903], [6.838, 4.829, 17.117], [1.26, 2.291, 14.474], [5.116, 3.921, 19.836], [10.466, 6.508, 18.722], [1.838, 4.006, 19.751], [10.454, 1.754, 23.904], [3.456, 5.566, 22.378], [8.707, 6.679, 22.093], [4.412, 9.979, 16.182], [0.144, 1.44, 18.132], [8.705, 1.432, 22.091], [5.167, 3.537, 16.521], [10.386, 7.953, 20.161], [3.46, 9.451, 23.855], [10.459, 7.006, 23.908], [5.421, 7.464, 18.202], [8.665, 9.092, 19.772], [5.213, 9.399, 21.898], [5.206, 1.428, 22.094], [6.923, 5.264, 20.092], [8.709, 8.152, 23.481], [6.955, 5.564, 22.382], [10.368, 0.045, 19.902], [7.014, 7.961, 20.027], [3.455, 0.315, 22.377], [6.946, 4.197, 23.858], [1.712, 9.4, 21.894], [10.321, 10.377, 16.655], [5.202, 2.903, 23.483], [3.45, 10.46, 20.243], [2.565, 10.132, 15.266], [5.149, 8.942, 19.772], [8.696, 4.151, 21.9], [6.96, 7.005, 23.909], [1.702, 4.15, 21.898], [7.055, 6.415, 18.458], [10.448, 4.197, 23.854], [3.451, 4.2, 23.855], [10.463, 5.239, 20.302], [1.428, 9.165, 16.351], [3.269, 8.33, 16.765], [8.719, 9.031, 16.333], [5.555, 5.985, 14.96], [3.368, 3.949, 15.716], [9.822, 6.402, 14.401], [1.545, 3.56, 15.855], [7.026, 2.56, 16.051], [3.518, 1.32, 18.491], [10.374, 0.876, 12.545], [10.193, 2.868, 16.589], [6.114, 7.493, 14.252], [3.443, 6.627, 18.105], [4.529, 4.8, 18.037], [0.829, 5.137, 15.403], [0.03, 6.442, 12.53], [6.951, 0.009, 20.275], [4.34, 1.478, 16.327], [8.089, 7.541, 15.132], [5.946, 9.14, 15.312], [4.768, 8.059, 12.967], [0.303, 8.054, 15.391], [8.41, 3.754, 16.459], [8.753, 7.567, 18.088]]}, "structure_after_r2SCAN": {"cell_angstrom": [10.5, 10.5, 29.0], "elements": "O Si O O Si O O O Si O O O Si Si O O Si O O Si Si Si O O O O O O O Si Si O O Si O Si Si O Si O O O O O O O Si O O Si O Si O Si O Si O O O Si O O O Si O O Si Si O O O O O O Hf O O Hf O Hf O Hf O O Hf O O O O O O Hf O O Hf Hf O O Hf O Hf O O O O O O Hf Hf Hf O Hf O Hf Hf O Hf O O O O Hf O O O Hf Hf O O Hf O O O Hf O O Hf O O O Hf O O O Nb O In O O In Nb O In O O Nb In O O O O O O O O O Nb O", "tags": "111010011110011110000000011011011100110100001000111110100110100100001011222122221211212122112121111122112111112221121122112212211222121112221221111111111111111111111111", "positions_angstrom": [[0.524, 8.794, 12.059], [9.831, 9.827, 11.814], [5.996, 6.196, 8.94], [5.727, 4.44, 7.179], [3.703, 8.15, 11.609], [9.86, 3.636, 5.779], [4.069, 10.345, 7.518], [7.946, 7.847, 10.272], [0.917, 1.82, 12.841], [6.817, 3.802, 9.509], [1.372, 2.306, 17.571], [3.89, 1.062, 5.175], [5.192, 7.603, 5.963], [6.104, 0.793, 10.743], [1.011, 4.577, 9.796], [3.184, 5.79, 8.97], [1.57, 5.951, 9.118], [2.062, 2.992, 5.528], [9.553, 6.292, 5.937], [6.739, 4.906, 8.336], [4.602, 10.347, 5.972], [10.162, 10.208, 6.405], [0.714, 2.523, 7.715], [4.682, 3.587, 5.091], [3.867, 2.398, 7.434], [8.476, 9.249, 12.532], [2.344, 1.349, 12.294], [0.279, 1.008, 5.608], [8.789, 2.124, 8.795], [8.665, 8.793, 9.191], [3.622, 2.554, 5.814], [2.525, 7.138, 12.096], [4.826, 1.171, 11.665], [7.341, 8.512, 11.592], [6.201, 0.14, 6.14], [4.479, 6.776, 8.807], [0.957, 7.273, 11.693], [0.474, 1.987, 10.152], [4.22, 1.172, 8.46], [3.131, 1.177, 9.67], [7.399, 4.626, 5.203], [4.439, 8.884, 5.265], [8.222, 4.952, 7.65], [5.248, 6.187, 5.169], [5.669, 1.087, 9.189], [1.017, 6.368, 7.645], [5.783, 4.693, 5.586], [9.318, 7.638, 8.273], [1.031, 7.147, 10.066], [0.224, 3.531, 10.729], [3.138, 9.617, 11.264], [3.328, 0.704, 11.222], [6.389, 9.736, 11.095], [8.778, 4.847, 6.104], [6.805, 7.21, 12.37], [7.301, 9.563, 6.643], [8.658, 9.953, 5.864], [0.683, 3.328, 12.259], [6.493, 2.338, 19.86], [10.303, 7.266, 7.029], [7.388, 1.736, 11.022], [10.142, 0.188, 7.959], [4.367, 7.405, 7.334], [8.017, 2.859, 10.018], [7.586, 9.566, 8.245], [0.325, 8.695, 6.375], [10.347, 1.604, 8.727], [0.586, 2.57, 6.1], [9.122, 3.785, 10.757], [6.732, 8.081, 6.24], [9.481, 9.846, 10.199], [4.386, 7.684, 10.188], [8.209, 8.993, 21.585], [4.709, 6.271, 21.784], [1.21, 7.745, 23.17], [1.204, 4.988, 17.91], [2.951, 1.349, 23.593], [9.956, -0.092, 22.063], [4.702, 3.741, 21.587], [9.956, 5.157, 22.07], [8.295, 4.394, 14.598], [4.711, 7.744, 23.174], [2.973, 4.868, 20.007], [8.107, 1.869, 18.002], [6.457, -0.093, 22.071], [7.61, 9.77, 17.791], [6.455, 1.346, 23.599], [4.902, 2.16, 17.992], [9.959, 9.04, 23.537], [1.207, 6.27, 21.782], [8.564, 4.591, 17.863], [8.287, 3.34, 19.521], [1.206, 1.021, 21.778], [-0.386, 2.376, 19.471], [8.203, 2.493, 23.174], [1.188, 8.835, 19.435], [0.728, 7.656, 17.693], [1.349, -0.314, 17.812], [6.418, 0.844, 18.438], [4.709, 9.925, 17.861], [1.204, 2.492, 23.171], [6.462, 9.04, 23.547], [2.945, 2.365, 19.689], [2.855, 7.616, 19.402], [2.959, 6.6, 23.593], [6.384, 4.506, 16.734], [0.989, 2.065, 14.439], [4.62, 3.565, 19.532], [9.998, 6.129, 18.352], [1.342, 3.6, 19.461], [9.956, 1.346, 23.595], [2.957, 5.157, 22.068], [8.208, 6.271, 21.783], [4.061, 9.654, 15.813], [-0.393, 1.076, 17.811], [8.206, 1.024, 21.781], [4.753, 3.178, 16.226], [9.929, 7.559, 19.804], [2.961, 9.043, 23.545], [9.96, 6.598, 23.598], [4.956, 7.123, 17.894], [8.203, 8.7, 19.476], [4.714, 8.991, 21.588], [4.707, 1.02, 21.785], [6.454, 4.868, 19.767], [8.21, 7.744, 23.171], [6.456, 5.156, 22.072], [9.871, -0.346, 19.625], [6.542, 7.566, 19.72], [2.956, -0.093, 22.068], [6.447, 3.789, 23.548], [1.213, 8.992, 21.584], [9.835, 10.023, 16.327], [4.703, 2.495, 23.173], [2.964, 10.066, 19.931], [2.17, 9.826, 14.947], [4.682, 8.564, 19.455], [8.198, 3.743, 21.59], [6.461, 6.597, 23.599], [1.204, 3.742, 21.588], [6.572, 6.053, 18.144], [9.949, 3.789, 23.544], [2.952, 3.792, 23.545], [9.979, 4.875, 19.964], [1.021, 8.864, 16.022], [2.897, 8.047, 16.441], [8.14, 8.799, 16.039], [5.154, 5.842, 14.591], [2.945, 3.738, 15.543], [9.523, 6.082, 14.11], [1.134, 3.368, 15.788], [6.578, 2.263, 15.628], [3.042, 0.922, 18.173], [10.24, 0.748, 12.48], [9.724, 2.553, 16.322], [5.906, 7.313, 14.059], [2.965, 6.291, 17.732], [4.143, 4.508, 17.765], [0.343, 4.919, 15.328], [-0.044, 6.205, 12.331], [6.419, -0.397, 19.984], [3.925, 1.129, 16.003], [7.808, 7.183, 14.85], [5.866, 8.902, 15.31], [4.575, 8.289, 12.985], [0.017, 7.753, 15.005], [7.96, 3.442, 16.073], [8.27, 7.22, 17.768]]}, "run_times": ["melt and quench of 2 cells with the learned potential PET-MAD, 64 runs (168 atoms): 4,223 to 6,777 s each on 4 vCPUs (AMD EPYC).", "r²SCAN relaxation, 127 runs (168 atoms): 143 to 1,041 s each on 16 vCPUs (AMD EPYC, Intel Xeon).", "HSE06 single point, 4 runs (168 atoms): 606 to 761 s each on 16 vCPUs (AMD EPYC, Intel Xeon)."]}